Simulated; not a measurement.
{"property": "capture of carriers at a defect's level", "host": "Hf₀.₅Zr₀.₅O₂ in hafnia's polar orthorhombic form, with Hf and Zr in alternate (001) planes", "formula": "HfZrO4", "space_group": "Pc", "defect": "Ti on a site of Hf next to Y on a site of Zr", "symbol": "Ti_Hf–Y_Zr", "level": "(0/-1)", "method": "Every value is calculated by DFT, and not measured, in our plane-wave PAW DFT code. Each is under its method's name: the screened hybrid HSE06; DD-r²SCAN, which is r²SCAN with a share of 1/ε∞ = 0.205 of unscreened exact exchange; the middle-range hybrid HISS; or plain r²SCAN, whose gap is too narrow. The cell has 144 sites, on r²SCAN's lattice, with one mean-value k-point and smooth cutoffs centred on 510 eV (HSE06 and HISS) and 540 eV (DD-r²SCAN and r²SCAN). Each charge's start came from a search of many sites, shapes and spins in r²SCAN and HSE06, on an earlier build. HSE06 relaxed those starts. To find two states that a downhill path joins, one charge's structure is then given the other charge and relaxed. Each method relaxed both states at those spins, and followed each along the line through the minima, with closed shells kept unpolarised. Lower electronic states were searched for at both minima's structures, and not at the other points. The points take a looser SCF tolerance than the default, which moved a test's energy by under 0.2 meV. Where the carrier leaves its orbital on the defect, the difference of the two curves is extended as a straight line. Levels have Kumagai and Oba's correction (Phys. Rev. B 89, 195205), and count from that method's own band edges. The ions beyond the cell are added, as a second vibration that a point charge displaces, to the relaxation energies, Huang–Rhys factors, light, barriers and cross-sections. Cross-sections follow Alkauskas, Yan and Van de Walle (Phys. Rev. B 90, 075202), on each method's anharmonic curves. All take HSE06's electron–phonon coupling with the bands within 26 meV of the edge, uncorrected for the cell's charge, and a point charge's Sommerfeld factor at HSE06's harmonic mean mass. That analysis is by our own code. There is no spin–orbit coupling, dispersion term, vibrational entropy or narrowing of the gap by vibrations.", "lab_check": {"result": "This kind missed most of the marks that were set before it was compared with measurements. Only its levels passed. The figures are HSE06's, mostly for Si, Ge and GaN, and no gate oxide or silicon nitride was checked.", "levels": "Passed in HSE06 and DD-r²SCAN, and missed in the other two. 55 of 57 were found, and missed by 0.13 eV on average (10% of the gap), and by up to 0.67. DD-r²SCAN's missed by 0.13, HISS's by 0.18 and r²SCAN's by 0.28. Differences within a host missed by 0.14 eV, which is 90% of their mean size, though those over 0.2 eV had the right sign in 93% of pairs. The only three in oxides (Ga₂O₃ and ZnO) were all about 0.4 eV too shallow (34 to 71% of their depth). HSE06's gaps of GaN and AlN are 8% too narrow, and the other hybrids' 5 to 16% too wide. Oxides' gaps may be further off.", "relaxation_energies": "Missed. 20 were too large by 0.17 eV on average (53% of the measured mean), as an offset and not a factor, and the other hybrids' were larger still. In GaN about 0.07 eV of that comes from how the measured ones are defined. Changes within a host were good to 28%, and those over 0.1 eV had the right sign in 96% of pairs. Ten phonon energies were 37% too low, largely as they leave out the ions beyond the cell.", "light": "Missed. All 16 energies were too low, by 0.45 eV on average (17%; DD-r²SCAN's missed by 12% and HISS's by 11%) and by up to 1.3 in ZnO, though changes over 0.2 eV within a host all had the right sign. Ten widths in GaN were within 11% on average, but their order was unreliable.", "cross_sections": "Missed badly. 30 of 44 got a value. The 16 that release under three times their relaxation energy were off by a median factor of 10, and by up to 10⁵. The other 14 were off by a median factor of about 6,000, and by up to 10¹⁰ or more, nearly all too low, as were all 7 at attractive centres.", "barriers": "Missed. The cross-sections' own had a value for only 11, which missed by 0.02 eV on average, or as much as their size. Of the 16 classical barriers on the curves, 8 were under 0.1 eV, and the rest were 0.12 to 2.3 eV. So a high barrier or a small cross-section here doesn't show that the real capture is slow."}, "known_error": "A random sample, of 69 levels of 25 defects, was repeated in HSE06 in a cell about twice as large, at one k-point. In gaps over 2 eV the levels moved by 0.3% of the gap on average, the relaxation energies by 1.5% of their mean and the barriers by 5% of theirs. In narrower gaps those were 1.3%, 7% and 27%, the last mostly in a few cases. Cross-sections typically moved under twofold, but at worst by over 10⁵ (in Ge). By the later, fuller set of those repeats, about one in nine distances between the minima, and one in seven Huang–Rhys factors, moved by 10% or more. Searching 26 crossings in all coordinates changed their barriers by about 20% of their mean, and lowered 5 by over 0.1 eV. In a small cell, VASP's HSE06 repeated 172 sums of the two relaxation energies to 0.3% of their mean in the wider gaps, and to 0.5% in the narrower. In one more it ended in another electronic state, and was 55% higher. A barrier that rests on an extended curve is rough. Searching 61 defects again, with three times the random moves, found a lower state at 7 of their 183 stable charges (4%).", "definitions": "Q is the mass-weighted distance along the straight line from the higher charge's minimum (x = 0) to the lower's (x = 1). A charge's relaxation energy is its energy at the other's structure above its own minimum. Its phonon energy is from the cell's curvature along Q about that minimum, and its Huang–Rhys factor counts the phonons in its relaxation. A barrier on the curves is the least classical energy at which the two states meet, with the carrier at its band's edge. Tunnelling or a crossing off the line can make a real activation energy far lower, and a repulsive centre's field adds to it. Marcus's is (released − λ)²/4λ, for the mean relaxation energy λ, where the two are within twofold. A capture is inverted if it releases more than the final charge's relaxation energy. Light's energies are vertical ones, between the level and that band's edge. They're given where they lie in the gap and both charges keep the carrier on the defect, and don't show that it glows. A width is at half height, for a Gaussian. It takes one vibration along the line for all those in the cell, and so is narrower than they would give wherever soft and stiff ones both take part. A cross-section is for direct capture by many phonons alone, into one final structure, and is the coefficient over √(3kT/m), with the density-of-states mass. It leaves out capture through excited or hydrogen-like states, other vibrations, Auger capture and light, so a real one can be far larger. The carrier is taken to be in its band, though many oxides trap holes by themselves. A host's atom between the sites, with an empty site beside it, has sometimes just swung aside by about 1 Å, with its bonds whole. A small v is a vacancy.", "notes_with_values_in_HSE06_unless_they_name_another_method": ["In this host HSE06 traps a hole with no defect, about 0.35 eV from its band's edge. So a defect binds one only by as much as its level is deeper than that.", "Some of these results are doubtful; see the notes after them."], "band_gap_eV": {"HSE06": 5.62, "DD-r²SCAN": 6.33, "HISS": 6.49, "r²SCAN": 4.47}, "level_above_valence_band_eV": {"HSE06": 0.54, "DD-r²SCAN": 0.94, "HISS": 1.05}, "distance_between_the_minima_u½Å": {"HSE06": 3.2, "DD-r²SCAN": 3.33, "HISS": 3.46}, "longest_move_of_an_atom_Å": {"HSE06": 0.16, "DD-r²SCAN": 0.17, "HISS": 0.17}, "part_of_each_relaxation_energy_from_ions_beyond_the_cell_eV": 0.29, "states": [{"charge": 0, "net_spin_μB": 1, "structure_in_HSE06": "One Ti lies on a 7-fold site of Hf, with 7 O at 1.84 to 2.56 Å. One Y lies on a 7-fold site of Zr, with 8 O at 2.19 to 3.05 Å. Those two atoms are 3.62 Å apart.", "relaxation_is_a_rough_one_from_an_extended_curve_in": "HSE06 and DD-r²SCAN", "relaxation_energy_eV": {"HSE06": 0.95, "DD-r²SCAN": 1.11, "HISS": 1.28}, "phonon_energy_meV": {"HSE06": 26, "DD-r²SCAN": 26, "HISS": 27}, "Huang_Rhys_factor": {"HSE06": 29.0, "DD-r²SCAN": 35.0, "HISS": 40.0}}, {"charge": -1, "net_spin_μB": 0, "structure_in_HSE06": "One Ti lies on a 7-fold site of Hf, with 7 O at 1.84 to 2.53 Å. One Y lies on a 7-fold site of Zr, with 8 O at 2.19 to 3.04 Å. Those two atoms are 3.62 Å apart.", "relaxation_energy_eV": {"HSE06": 1.24, "DD-r²SCAN": 1.31, "HISS": 1.41}, "phonon_energy_meV": {"HSE06": 29, "DD-r²SCAN": 29, "HISS": 29}, "Huang_Rhys_factor": {"HSE06": 37.0, "DD-r²SCAN": 39.0, "HISS": 42.0}}], "electron_capture": {"reaction": "Ti_Hf–Y_Zr(0) + e⁻ → Ti_Hf–Y_Zr(-1)", "centre": "neutral", "energy_released_eV": {"HSE06": 5.08, "DD-r²SCAN": 5.39, "HISS": 5.45}, "barrier_on_the_curves_eV": {"HSE06": "over 2.5", "DD-r²SCAN": "over 2.5", "HISS": "over 2.5"}, "Marcus's_barrier_eV": {"HSE06": "over 2.5", "DD-r²SCAN": "over 2.5", "HISS": "over 2.5"}, "emitted_light_eV": {"HSE06": 3.84, "DD-r²SCAN": 4.08, "HISS": 4.04}, "its_width_at_0_K_eV": {"HSE06": 0.53, "DD-r²SCAN": 0.54, "HISS": 0.55}, "doubts_on_the_cross_section": "In HSE06 the capture releases over three times its relaxation energy, where one vibration gives far too little, and other routes usually take over.", "direct_multiphonon_cross_section_at_300_K_cm²": {"HSE06": "under 1e-24", "DD-r²SCAN": "under 1e-24", "HISS": "under 1e-24"}, "in_HSE06": {"coupling_eV_per_u½Å": 0.006, "coupling_taken_at": "Ti_Hf–Y_Zr(0)", "Sommerfeld_factor_at_300_K": 1.0}}, "hole_capture": {"reaction": "Ti_Hf–Y_Zr(-1) + h⁺ → Ti_Hf–Y_Zr(0)", "centre": "attractive", "energy_released_eV": {"HSE06": 0.54, "DD-r²SCAN": 0.94, "HISS": 1.05}, "barrier_rests_on_an_extended_curve_in": "HSE06 and DD-r²SCAN", "barrier_on_the_curves_eV": {"HSE06": 0.06, "DD-r²SCAN": 0.01, "HISS": 0.01}, "Marcus's_barrier_eV": {"HSE06": 0.07, "DD-r²SCAN": 0.02, "HISS": 0.02}, "absorbed_light_that_frees_the_carrier_eV": {"HSE06": 1.78, "DD-r²SCAN": 2.25, "HISS": 2.46}, "doubts_on_the_cross_section": "A value over 1.7e-14 cm² passes what s-wave scattering allows at 300 K, so it only shows that the capture is very fast.", "direct_multiphonon_cross_section_at_300_K_cm²": {"HSE06": 5.5e-14, "DD-r²SCAN": 3e-13, "HISS": 2.5e-13}, "its_range_among_the_hybrids_in_decades": 0.7, "in_HSE06": {"coupling_eV_per_u½Å": 0.035, "coupling_taken_at": "Ti_Hf–Y_Zr(0)", "Sommerfeld_factor_at_300_K": 9.0, "coefficient_at_300_K_cm³_per_s": 4.1e-07, "cross_section_cm²": {"150 K": 7e-14, "450 K": 4.8e-14}, "its_activation_energy_near_300_K_eV": -0.01}}, "agreement_between_methods": {"the_level_lies": {"in the gap's lower half": "HSE06, DD-r²SCAN and HISS"}, "the_lower_barrier_on_the_curves_is": {"the hole's": "HSE06, DD-r²SCAN and HISS"}, "the_electron's_capture_is": {"inverted": "HSE06, DD-r²SCAN and HISS"}, "the_hole's_capture_is": {"not inverted": "HSE06, DD-r²SCAN and HISS"}, "range_of_λ_among_the_hybrids_as_percent_of_its_mean": 21}, "atoms_in_HSE06": {"orbital_that_takes_the_carrier": "By Löwdin's projections at x = 0.5 and one k-point, which can make like atoms differ, it has 59% on O14 (mostly p), 11% on O13 (mostly p) and 6% on O16 (mostly p), and 89% on the half of the atoms that is furthest from the defect.", "bonds_and_near_distances_that_change_most_Å_from_0_to_-1": ["Zr1–O14 2.331 → 2.196", "O14–Hf2 2.263 → 2.132", "O15–Hf3 2.132 → 2.255", "O14–Hf3 2.153 → 2.034", "Hf1–O13 2.262 → 2.163", "Hf2–O17 2.056 → 2.132"], "columns": "atom | place at x = 0, in Å from the defect's middle | move to x = 1, in Å | moments at x = 0 and 1, in μB | Bader charges likewise", "about_those_places": "The cell is periodic, and some of these atoms lie nearer to each other, or to the defect's middle, by their images in the next cell than by these places."}, "curves_in_HSE06": {"columns": "x | Q in u½Å | the cell's energy in eV above its own minimum, of Ti_Hf–Y_Zr(0) | of Ti_Hf–Y_Zr(-1). Brackets mark a point that the curve leaves out, as one charge's electrons are changing their state there or before it, and a dash one that wasn't obtained.", "points": ["-1.76 | -5.62 | 2.603 | 6.671", "-1.29 | -4.14 | 1.402 | 4.706", "-0.85 | -2.73 | 0.604 | 3.132", "-0.43 | -1.36 | 0.149 | 1.894", "0.00 | 0.00 | 0.000 | 0.953", "0.25 | 0.80 | 0.049 | 0.544", "0.50 | 1.60 | 0.187 | 0.245", "0.75 | 2.40 | 0.388 | 0.062", "1.00 | 3.20 | (0.514) | 0.000", "1.38 | 4.40 | (0.637) | 0.148", "1.75 | 5.61 | (1.069) | 0.611", "2.13 | 6.81 | (1.838) | 1.413", "2.51 | 8.03 | (3.005) | 2.616"]}, "host_crystal": {"primitive_cell_Å": ["0.0000 5.0511 0.0000", "-0.0077 0.0000 5.0781", "5.2654 0.0000 -0.0080"], "supercell_matrix": [[-2, 1, -1], [1, -2, -1], [-1, -2, 1]], "nearest_image_Å": 12.5, "means_over_directions_in_r²SCAN": {"optical_permittivity": 4.88, "static_permittivity": 23.6, "mean_longitudinal_optical_phonon_meV": 83}, "masses_of_one_band_and_valley_in_HSE06": {"electron": {"density_of_states": 1.8, "harmonic_mean": 1.8}, "hole": {"density_of_states": 2.5, "harmonic_mean": 1.7}}}, "notes_on_the_results": {"notes_with_values_in_HSE06_unless_they_name_another_method": ["This Ti_Hf–Y_Zr(0) lies 0.18 eV above the lowest that was found at that charge, and so is metastable. The level between the two charges' lowest states is at 0.72 eV from the valence band's edge.", "The search for starts, in HSE06 or r²SCAN, met a state well under its own lowest Ti_Hf–Y_Zr(0), at this charge or another, in which the host had rearranged further or another defect had formed. That state wasn't taken as a start.", "In r²SCAN a carrier gathered on a few of the host's atoms on relaxing, so there are no values.", "With no defect, this host traps two holes in HSE06 as an O–O bond, and this level is little deeper than that, if at all. "]}, "run_times": ["HSE06 relaxation and search for lower electronic states in our DFT code, 4 runs (144 atoms): 28 to 56 s each on one H100.", "HSE06 in our DFT code: both charges' relaxations, the points of both curves, and the searches for lower electronic states (144 atoms): 253 s on one H100.", "HSE06 relaxation of the perfect supercell, and band edges in the primitive cell, in our DFT code (144 atoms): 24 s on one H200.", "HSE06 electron–phonon couplings with the band edges in our DFT code (144 atoms): 104 s on one H100.", "DD-r²SCAN in our DFT code: both charges' relaxations, the points of both curves, and the searches for lower electronic states (144 atoms): 300 s on one H100.", "DD-r²SCAN relaxation of the perfect supercell, and band edges in the primitive cell, in our DFT code (144 atoms): 24 s on one H200.", "HISS in our DFT code: both charges' relaxations, the points of both curves, and the searches for lower electronic states (144 atoms): 312 s on one H100.", "HISS relaxation of the perfect supercell, and band edges in the primitive cell, in our DFT code (144 atoms): 34 s on one H200.", "r²SCAN in our DFT code: both charges' relaxations, the points of both curves, and the searches for lower electronic states (144 atoms): 1,368 s on 32 vCPUs (AMD EPYC 9755).", "r²SCAN relaxation of the perfect supercell, and band edges in the primitive cell, in our DFT code (144 atoms): 17 s on 32 vCPUs (AMD EPYC)."]}